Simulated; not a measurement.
{"formula": "YBiO2S", "space_group": "P2_1/m", "property": "spin–orbit splittings at the band edges", "method": {"name": "r²SCAN with spin–orbit coupling", "program": "dft", "known_error": "In our tests on 11 semiconductors with no atom heavier than tellurium, r²SCAN's split-off energies were typically 5% under the measured ones (in Carrier and Wei, arXiv:cond-mat/0403409), while its gaps are usually too narrow, and its spin splittings have had only one test against measurement (Sakano et al., arXiv:1205.3005)."}, "notes": ["The bands, and so the gap, were made self-consistent with spin–orbit coupling, with no atom moved.", "The crystal has an inversion, which with time reversal keeps every level twofold, so no band's spins are split.", "Coordinates of k are in the reciprocal axes of the conventional cell.", "The remaining notes are on the crystal's structure and ground state.", "Without spin–orbit coupling, the gap in r²SCAN of a compound of Pb, Bi or Po can be far wider than the real one, as it is in PbTe and Bi₂Te₃.", "With spin–orbit coupling a gap in r²SCAN is usually too narrow, so it needn't be nearer the real one than the gap without."], "values": {"r²SCAN_gap_without_the_coupling_eV": 2.5, "r²SCAN_gap_with_the_coupling_eV": 2.23, "valence_top_at": "zone-boundary point k = (0, 0, 0.5)", "conduction_bottom_at": "near k = (0.5, 0.38, −0.5)", "valence_spin_splitting_meV": 0, "valence_spin_splitting_coefficient_α_eV_Å": 0, "conduction_spin_splitting_meV": 0, "conduction_spin_splitting_coefficient_α_eV_Å": 0}, "structure": {"cell": {"a": 6.327, "b": 3.95, "c": 7.644, "beta": 105.76}, "sites": [["Y", "2e", 0.1957, 0.25, 0.4294], ["Bi", "2e", 0.1942, 0.25, 0.9095], ["O", "2e", 0.982, 0.25, 0.6301], ["O", "2e", 0.9947, 0.25, 0.119], ["S", "2e", 0.5609, 0.25, 0.3005]], "relaxed_in": "r²SCAN", "starting_structure": "a calculated one from the Alexandria database"}, "ground_state": {"method": "r²SCAN", "program": "dft", "energy_above_hull_meV_per_atom": 50, "magnetic_order": "none"}, "notes_on_the_results": {"notes": ["Without the coupling, neither edge is a threefold level that lies clear of the other bands, so no split-off energy is given."]}, "run_times": {"this_property": ["r²SCAN+SOC single point with band energies (10 atoms, 50 k-points, with a search for the band edges over many further k-points): 10 s on 16 vCPUs (AMD EPYC)."]}}